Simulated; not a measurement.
{"formula": "C6H9BrN2O6P2", "space_group": "P-1", "property": "spin–orbit splittings at the band edges", "method": {"name": "r²SCAN with spin–orbit coupling", "program": "dft", "known_error": "In our tests on 11 semiconductors with no atom heavier than tellurium, r²SCAN's split-off energies were typically 5% under the measured ones (in Carrier and Wei, arXiv:cond-mat/0403409), while its gaps are usually too narrow, and its spin splittings have had only one test against measurement (Sakano et al., arXiv:1205.3005)."}, "notes": ["The bands, and so the gap, were made self-consistent with spin–orbit coupling, with no atom moved.", "The crystal has an inversion, which with time reversal keeps every level twofold, so no band's spins are split.", "Coordinates of k are in the reciprocal axes of the conventional cell.", "The remaining notes are on the crystal's structure and ground state.", "In a crystal of molecules, the gap in r²SCAN+rVV10 was typically 35 to 45% narrower than by G₀W₀ in our tests."], "structure": {"cell": {"a": 7.154, "b": 8.606, "c": 10.332, "alpha": 102.9, "beta": 99.32, "gamma": 111.23}, "sites": [["C", "2i", 0.1469, 0.4027, 0.1972], ["C", "2i", 0.1921, 0.7121, 0.289], ["C", "2i", 0.1971, 0.7208, 0.4274], ["C", "2i", 0.2306, 0.8763, 0.5203], ["C", "2i", 0.2463, 0.0123, 0.3422], ["C", "2i", 0.2549, 0.0243, 0.4774], ["H", "2i", 0.1744, 0.594, 0.0942], ["H", "2i", 0.183, 1.013, 0.9289], ["H", "2i", 0.1759, 0.6067, 0.4609], ["H", "2i", 0.2148, 0.4105, 0.3027], ["H", "2i", 0.2163, 0.852, 0.1516], ["H", "2i", 0.2376, 0.8847, 0.6272], ["H", "2i", 0.262, 0.1169, 0.2974], ["H", "2i", 0.3266, 0.6196, 0.7795], ["H", "2i", 0.3277, 0.4353, 0.9138], ["P", "2i", 0.1317, 0.7418, 0.854], ["P", "2i", 0.2959, 0.3251, 0.0886], ["O", "2i", 0.1542, 0.9213, 0.8358], ["O", "2i", 0.2153, 0.6572, 0.7395], ["O", "2i", 0.2289, 0.7485, 0.995], ["O", "2i", 0.2194, 0.357, 0.9496], ["O", "2i", 0.2346, 0.1346, 0.0712], ["O", "2i", 0.4754, 0.5538, 0.8447], ["N", "2i", 0.1705, 0.5739, 0.1879], ["N", "2i", 0.2169, 0.8599, 0.2535], ["Br", "2i", 0.3098, 0.2394, 0.6059]], "relaxed_in": "r²SCAN+rVV10", "starting_structure": "a measured one from the Crystallography Open Database"}, "values": {"r²SCAN_gap_without_the_coupling_eV": 2.89, "r²SCAN_gap_with_the_coupling_eV": 2.89, "valence_top_at": "zone-boundary point k = (−0.5, 0.5, 0.5)", "conduction_bottom_at": "zone-boundary point k = (0, 0.5, 0)", "valence_spin_splitting_meV": 0, "valence_spin_splitting_coefficient_α_eV_Å": 0, "conduction_spin_splitting_meV": 0, "conduction_spin_splitting_coefficient_α_eV_Å": 0}, "ground_state": {"method": "r²SCAN+rVV10", "program": "dft", "energy_above_hull_meV_per_atom": 213, "magnetic_order": "none"}, "notes_on_the_results": {"notes": ["Without the coupling, neither edge is a threefold level that lies clear of the other bands, so no split-off energy is given."]}, "run_times": {"this_property": ["r²SCAN single point, 2 runs (52 atoms): 7 s (24 k-points) and 33 s (96 k-points) on 16 vCPUs.", "r²SCAN single point with band energies, 3 runs (52 atoms, 24 k-points): from 15 s (bands at 15 k-points) to 30 s (bands at 93 k-points) on 16 vCPUs (Intel Xeon), summing to 73 s.", "r²SCAN+SOC single point with band energies (52 atoms, 24 k-points, with a search for the band edges over many further k-points): 20 s on 16 vCPUs (AMD EPYC).", "Together these used 35 vCPU-minutes."]}}